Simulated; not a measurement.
{"formula": "C10H13ClN2O4", "space_group": "P2_1", "property": "orbital make-up of the electronic states", "method": {"name": "r²SCAN+rVV10, with Löwdin's projections of the states", "program": "our DFT code", "known_error": "In our tests on 61 crystals, our DFT code and VASP agreed within 0.05 eV on a centre and 1 point on a share nine times in ten, but another choice of orbitals often changes a share by 10 to 60% of itself, and typically moves a centre by 0.1 eV, or by 0.3 for an early metal's d and 0.7 for a metal's p."}, "notes": ["Our DFT code projects the states on free atoms' orbitals, made orthogonal by Löwdin's method, and our own script averages over energy, so counts and shares are approximate.", "A shell's centre is the mean energy of the middle 80% of its filled states, over all its element's atoms, and its marks are the means around their 10% and 90% points. Its count includes its share of the bonds, so a formally empty shell has one too.", "What a shell has below the lowest energy that is counted, as in the 2s bands of N, O and F, is left out, so its count can be short.", "Energies are from the valence-band top, and states are counted down to −12 eV. A shell may have gaps between its marks, so its centre is a mean and needn't be a level. Weight in a distant band can pull a mark far out, and the centre too.", "The shares of the highest filled and the lowest empty state are means over any states that are degenerate with them. Those within 0.3 eV can differ, since a flatter band nearby can outweigh that state.", "The rest of the states lies in shells that aren't named, such as most elements' outer s, or in no orbital, as between the atoms.", "The remaining notes are on the crystal's structure and ground state.", "In a crystal of molecules, the gap in r²SCAN+rVV10 was typically 35 to 45% narrower than by G₀W₀ in our tests."], "values": {"filled_shells": {"C 2p": {"electrons_per_atom": 2.7, "centre_eV": -4.61, "lower_mark_eV": -9.1, "upper_mark_eV": -0.9}, "H 1s": {"electrons_per_atom": 0.6, "centre_eV": -5.4, "lower_mark_eV": -9.6, "upper_mark_eV": -2.4}, "O 2p": {"electrons_per_atom": 4.4, "centre_eV": -3.35, "lower_mark_eV": -7.8, "upper_mark_eV": -0.9}, "N 2p": {"electrons_per_atom": 2.9, "centre_eV": -7.31, "lower_mark_eV": -9.0, "upper_mark_eV": -4.6}, "Cl 3p": {"electrons_per_atom": 5.7, "centre_eV": -0.35, "lower_mark_eV": -1.0, "upper_mark_eV": -0.1}}, "shares_within_0.3_eV_of_the_valence_band_top_percent": {"Cl 3p": 78, "C 2p": 11, "O 2p": 7, "N 2p": 2, "H 1s": 1, "the rest": 1}, "shares_within_0.3_eV_of_the_conduction_band_bottom_percent": {"O 2p": 41, "C 2p": 29, "N 2p": 26, "H 1s": 1, "the rest": 3}, "shares_of_the_highest_filled_state_percent": {"Cl 3p": 85, "O 2p": 8, "C 2p": 3, "N 2p": 2, "H 1s": 1, "the rest": 1}, "shares_of_the_lowest_empty_state_percent": {"O 2p": 39, "C 2p": 34, "N 2p": 23, "H 1s": 1, "the rest": 3}}, "structure": {"cell": {"a": 4.719, "b": 8.148, "c": 15.039, "beta": 97.14}, "sites": [["C", "2a", 0.0117, 0, 0.2859], ["C", "2a", 0.0082, 0.5933, 0.5627], ["C", "2a", 0.0663, 0.5951, 0.875], ["C", "2a", 0.1051, 0.1047, 0.357], ["C", "2a", 0.103, 0.7748, 0.8531], ["C", "2a", 0.1366, 0.0113, 0.1993], ["C", "2a", 0.1997, 0.3837, 0.7041], ["C", "2a", 0.2179, 0.4766, 0.5547], ["C", "2a", 0.3172, 0.3711, 0.6245], ["C", "2a", 0.3411, 0.9594, 0.7684], ["H", "2a", 0.0613, 0.1716, 0.4938], ["H", "2a", 0.147, 0.9701, 0.0308], ["H", "2a", 0.1086, 0.6038, 0.0129], ["H", "2a", 0.1798, 0.8881, 0.1754], ["H", "2a", 0.1409, 1.0007, 0.7311], ["H", "2a", 0.2087, 0.1709, 0.0321], ["H", "2a", 0.2706, 0.1943, 0.3497], ["H", "2a", 0.2731, 0.3035, 0.7599], ["H", "2a", 0.2716, 0.5318, 0.8834], ["H", "2a", 0.3385, 0.0784, 0.2087], ["H", "2a", 0.4051, 0.0396, 0.8253], ["H", "2a", 0.4811, 0.2816, 0.6157], ["H", "2a", 0.5071, 0.9516, 0.7246], ["O", "2a", 0.047, 0.3831, 0.1235], ["O", "2a", 0.2327, 0.5505, 0.4072], ["O", "2a", 0.3057, 0.7938, 0.8004], ["O", "2a", 0.4698, 0.8653, 0.5352], ["N", "2a", 0.0528, 0.0831, 0.0388], ["N", "2a", 0.335, 0.4635, 0.4701], ["Cl", "2a", 0.4807, 0.7764, 0.0479]], "relaxed_in": "r²SCAN+rVV10", "starting_structure": "a measured one from the Crystallography Open Database"}, "ground_state": {"method": "r²SCAN+rVV10", "program": "our DFT code", "energy_above_hull_meV_per_atom": 299, "magnetic_order": "none"}, "notes_on_the_results": {"notes": ["The remaining notes are on the crystal's structure and ground state.", "Its volume ends 6% smaller than in the measured structure from which it began. The calculation leaves out thermal and zero-point expansion."]}, "run_times": {"this_property": ["Our DFT code, r²SCAN+rVV10 single point with density of states (60 atoms, 54 k-points, 336-point k-mesh for the density of states): 2.5 min on 16 vCPUs (AMD EPYC)."]}}